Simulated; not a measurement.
{"formula": "SrMn(SeO3)2", "space_group": "P2_1/c", "property": "dielectric response", "method": {"name": "r²SCAN+U (U = 1.7 eV on Mn) finite displacements for the vibrations and the Born charges, by forces and Berry phases, and HSE06 perturbation theory for the electronic permittivity, at 0 K, in its magnetic order", "program": "dft", "known_error": "In our tests of this method on magnetic insulators in which HSE06 gave a value, most of them with a U, the electronic permittivity was typically 5% from the measured one (12 crystals, whose mean errors reached 10%), and the static one typically 7% (15, many measured at room temperature, whose mean errors reached 21%)."}, "notes": ["Perturbation theory here doesn't take r²SCAN with spin, so the electronic permittivity is HSE06's, on the same structure.", "The indices and the reflectance, at normal incidence, hold well below the gap and above the vibrations, and the polarisability is by Clausius and Mossotti's relation. A single permittivity is a mean over directions, and the single index and the reflectance follow from the mean electronic permittivity. The principal indices are listed lowest first, and the birefringence is their spread.", "Tensors have x along a and y in the plane of a and b, and a Born tensor is that of the atom at its site's listed position, with a row for each direction of the field. An element's sites are numbered in the structure's order.", "The listed frequencies are harmonic, at Γ and transverse, with each degenerate set given once. Stability away from Γ wasn't calculated.", "The remaining notes are on the crystal's structure and ground state.", "In our tests on oxides, the gap in r²SCAN with a U missed measured ones by 0.5 eV on average, and was about as often too wide as too narrow.", "r²SCAN+U can choose the wrong magnetic order, or give one to a crystal that really has none."], "values": {"static_permittivity": 6.89, "electronic_permittivity": 2.97, "ionic_permittivity": 3.92, "refractive_index": 1.72, "principal_refractive_indices": [1.709, 1.716, 1.747], "birefringence": 0.038, "reflectance_below_the_gap": 0.071, "electronic_polarisability_Å3_per_formula_unit": 15.1, "static_permittivity_tensor": [[7.15, 0, -0.33], [0, 6.73, 0], [-0.33, 0, 6.8]], "electronic_permittivity_tensor": [[3.02, 0, -0.05], [0, 2.94, 0], [-0.05, 0, 2.95]], "born_charges_e": [{"site": "Sr", "mean": 2.53, "tensor": [[2.45, -0.1, 0], [0.05, 2.52, 0.08], [-0.04, -0.14, 2.62]]}, {"site": "Mn", "mean": 2.29, "tensor": [[2.27, 0.27, -0.39], [0.01, 2.24, 0], [-0.15, -0.04, 2.35]]}, {"site": "Se1", "mean": 2.46, "tensor": [[2.32, 0.44, -0.37], [0.55, 2.19, 0.11], [-0.61, 0.17, 2.87]]}, {"site": "Se2", "mean": 2.45, "tensor": [[2.99, -0.32, 0.42], [-0.13, 2.47, 0.53], [0.38, 0.4, 1.88]]}, {"site": "O1", "mean": -1.64, "tensor": [[-2.68, 0.35, 0.22], [0.02, -1.42, 0.03], [-0.32, 0.06, -0.83]]}, {"site": "O2", "mean": -1.63, "tensor": [[-0.8, 0.13, 0.1], [0.15, -1.39, 0.38], [-0.27, -0.03, -2.69]]}, {"site": "O3", "mean": -1.65, "tensor": [[-2.02, -0.2, 0.65], [0.32, -1.02, -0.39], [1.16, -0.01, -1.91]]}, {"site": "O4", "mean": -1.58, "tensor": [[-1.34, 0.7, -0.02], [0.2, -2.17, -0.04], [-0.04, 0.16, -1.22]]}, {"site": "O5", "mean": -1.58, "tensor": [[-1.38, 0.12, -0.52], [0.12, -1.34, 0.84], [-0.13, 0.11, -2.03]]}, {"site": "O6", "mean": -1.64, "tensor": [[-1.8, 0.61, -0.08], [0.27, -2.09, 0.13], [0.02, -0.27, -1.04]]}], "infrared_active_frequencies_cm-1": [43, 61, 64, 74, 80, 82, 88, 110, 110, 113, 117, 120, 131, 134, 146, 148, 152, 160, 163, 168, 174, 177, 195, 205, 207, 227, 236, 243, 251, 263, 263, 293, 306, 368, 369, 382, 382, 407, 409, 432, 436, 456, 470, 477, 487, 674, 694, 703, 707, 720, 745, 748, 773, 791, 791, 813, 813], "permittivity_that_each_adds": [0.01, 0.02, 0.04, 0.02, 0.07, 0.09, 0.04, 0.01, 0.1, 0.06, 0.15, 0.17, 0.05, 0.09, 0.02, 0.18, 0.12, 0.31, 0.0, 0.26, 0.05, 0.02, 0.13, 0.04, 0.12, 0.06, 0.01, 0.02, 0.06, 0.31, 0.05, 0.12, 0.0, 0.03, 0.07, 0.14, 0.02, 0.01, 0.05, 0.0, 0.03, 0.11, 0.07, 0.04, 0.03, 0.15, 0.15, 0.01, 0.01, 0.19, 0.0, 0.02, 0.0, 0.02, 0.0, 0.02, 0.0], "other_optical_frequencies_cm-1": [32, 55, 61, 62, 62, 72, 79, 83, 83, 99, 108, 111, 116, 125, 126, 128, 130, 145, 148, 156, 160, 172, 173, 179, 181, 186, 201, 212, 230, 238, 246, 247, 257, 262, 297, 310, 364, 371, 376, 379, 413, 418, 429, 431, 463, 466, 475, 496, 686, 689, 697, 717, 726, 738, 747, 781, 797, 801, 818, 820], "highest_polar_longitudinal_frequency_cm-1": 831}, "structure": {"cell": {"a": 4.467, "b": 14.817, "c": 10.333, "beta": 111.58}, "sites": [["Sr", "4e", 0.2054, 0.1167, 0.4621], ["Mn", "4e", 0.0169, 0.1549, 0.7841], ["Se", "4e", 0.1414, 0.6981, 0.4288], ["Se", "4e", 0.4519, -0.0014, 0.2226], ["O", "4e", 0.0742, 0.5114, 0.7246], ["O", "4e", 0.0962, 0.2012, 0.243], ["O", "4e", 0.1273, 0.1998, 0.9893], ["O", "4e", 0.2318, 0.6885, 0.9391], ["O", "4e", 0.3452, 0.5328, 0.1108], ["O", "4e", 0.4608, 0.1157, 0.7623]], "relaxed_in": "r²SCAN+U (U = 1.7 eV on Mn)", "starting_structure": "a measured one from the Crystallography Open Database"}, "ground_state": {"method": "r²SCAN+U", "program": "dft", "energy_above_hull_meV_per_atom": 0, "magnetic_order": "antiferromagnetic"}, "notes_on_the_results": {"notes": ["Of the 3.92 that the ions add to the mean permittivity, 0.31 comes from the vibration at 263 cm⁻¹ (kinetic energy 47% O, 37% Mn and 12% Se). The lowest vibration that adds 0.1 or more is at 117 cm⁻¹ (34% Se, 33% Sr and 24% O), and adds 0.15. The polar vibrations' mean frequency, weighted by what each adds and taken over inverse squares, is 171 cm⁻¹. That leaves out those under 80 cm⁻¹, which together add only 0.08.", "The lowest optical vibration's kinetic energy is 41% Se, 24% O, 23% Mn and 12% Sr, and the highest one's 87% O and 12% Se.", "The structure's symmetry forbids piezoelectricity.", "For comparison, the crystal was relaxed again and calculated wholly in PBEsol, with a U of 3.9 eV on Mn. Its volume there is 1.8% smaller. Its gap on the k-mesh is then 3.72 eV. That gives a mean electronic permittivity of 3.36 and a static one of 7.86, with the lowest vibration at 30 cm⁻¹. That relaxation, and any run in PBEsol with phonons or Berry phases, count in this record's times, but not in its values."]}, "run_times": {"this_property": ["r²SCAN+U finite-difference Γ-point phonons with their ground state (80 atoms, 12 k-points, spin-polarised): 1.9 h on 16 vCPUs (Intel Xeon).", "r²SCAN+U single point with Berry-phase polarisation, 61 runs (80 atoms, 18 k-points, spin-polarised): 66 s to 6.5 min each on 16 vCPUs (Intel Xeon), summing to 3.6 h.", "HSE06 single point (80 atoms, 3 k-points, spin-polarised): 2.3 min on 16 vCPUs (Intel Xeon).", "HSE06 DFPT permittivity and Born charges with their ground state (80 atoms, 3 k-points, further k-points of its own for the field's response, spin-polarised): 31 min on 32 vCPUs (Intel Xeon).", "PBEsol+U single point, 2 runs (80 atoms, spin-polarised): 62 s (12 k-points) and 1.8 min (40 k-points) on 16 vCPUs (Intel Xeon).", "PBEsol+U relaxation (80 atoms, 12 k-points, spin-polarised, 7 steps): 2.0 min on 16 vCPUs (Intel Xeon).", "PBEsol+U single point with band energies, 3 runs (80 atoms, 40 k-points, spin-polarised): from 1.9 min (bands at 16 k-points) to 3.7 min (bands at 37 k-points) on 16 vCPUs (Intel Xeon), summing to 7.5 min.", "PBEsol+U DFPT Γ-point phonons, permittivity and Born charges with their ground state (80 atoms, 12 k-points, further k-points of its own for the field's response, spin-polarised): 59 min on 16 vCPUs (Intel Xeon).", "Together these used 124 vCPU-hours."]}}